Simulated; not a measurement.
{"material": "amorphous SiO₂/largely crystalline HfO₂ with an oxide layer of 50% Hg and 50% Sn", "family": "dipole layers between amorphous silica and largely crystalline hafnia", "design": {"dopant": "Hg", "codopant": "Sn", "share": 50}, "added_cations_1e14_per_cm2": {"Hg": 3.63, "Sn": 3.63}, "method": "Learned potentials made this structure. NEP89 quenched the two films, and PET-MAD relaxed them, and then, with every mass set to 25 u, melted the middle of the stack at 5000 K, held it at 3200 K for 4.5 ps, cooled it to 1400 K in 9 ps and then to 100 K, and relaxed it. r²SCAN at 500 eV (PAW, Γ point, dipole correction) then relaxed it for up to 12 steps, towards 0.12 eV/Å. Atoms tagged 0 stayed where the potentials put them, and those tagged 2 moved as one body. The undoped stacks' and crystalline oxides' values were calculated beforehand in the DFT code, with the same PAW files. A threshold shift is the vacuum step of a blank, which is the same stack with a layer of HfO₂, less this stack's.", "check_against_measurements": "This method missed its check: for six elements, differences between mean shifts were 0.32 V off, where 0.25 was allowed and predicting no change gives 0.44. That supports a large change's direction, and not its size. The other quantities are unchecked. No measured shift was compared for Hg. No measured shift was compared for Sn.", "limits": "There is no silicon channel, gate metal or fixed charge, and the layer was put at the interface by hand. The potentials have no explicit long-range electrostatics. PET-MAD's energies favour large dipoles more than r²SCAN's do, so it probably exaggerates differences between layers. The slab's free faces can set its gap. The melt's height is fixed by an assumed volume for each oxide, which the added thickness mostly repeats.", "note": "This is one small glass. Its step scatters from glass to glass by 0.6 to 1.2 V, depending on the layer, so only the mean of many is a prediction. A state's shares are as the DFT code divides it among the atoms, and another division would give other shares.", "zero_of_the_shifts": "The blank only adds HfO₂ to HfO₂, which should shift nothing, yet its vacuum step lies 0.26 ± 0.05 V from that of the stack with no layer, for an unknown cause. So the zero of these shifts is unsure by about that much, and those from the blank were mostly more negative than the measured ones.", "threshold_shift_of_all_cells_V": {"mean": -0.387, "standard_error": 0.074, "cells": 104, "mean_from_the_stack_with_no_layer": -0.126}, "r2SCAN": {"vacuum_step_hafnia_less_silica_eV": -1.766, "slab_gap_eV": 2.475, "highest_filled_state_shares": {"O": 0.82, "Si": 0.0, "Hf": 0.02, "Hg": 0.14, "Sn": 0.01}, "lowest_empty_state_shares": {"O": 0.51, "Si": 0.01, "Hf": 0.02, "Hg": 0.34, "Sn": 0.11}, "threshold_shift_V": 0.121, "largest_force_left_eV_per_angstrom": 0.082, "dopants": {"Hg": {"effective_coordination_number": 2.56, "oxygen_bond_angstrom": 2.077, "share_of_its_oxygens_on_Si": 0.3, "share_of_its_oxygens_on_Hf": 0.5}, "Sn": {"effective_coordination_number": 5.36, "oxygen_bond_angstrom": 2.048, "share_of_its_oxygens_on_Si": 0.21, "share_of_its_oxygens_on_Hf": 0.74}}, "Si_O_Si_bridges": 41, "oxygens_on_one_Si": 16, "O_O_bonds": 0}, "structure_from_the_learned_potentials": {"cell_angstrom": [10.5, 10.5, 29.0], "elements": "O O O O O O Si Si Si O O O Si O Si Si Si Si O O O O O Si O O O Si O O Si O O O Si O O O Si O O Si O O O O O Si Si O Si O O O O O Si O O Si O Si O Si Si Si O O Si O O O O Hf Hf O Hf Hf O O Hf O O O Hf O O O O O O O Hf O Hf O O O O O Hf Hf O O O Hf Hf Hf O Hf O Hf O O O Hf O Hf O O O O O Hf O O O O O Hf O O Hf O Hf O O O Hf O O Hf Hf O Hg Hg O Sn O Sn O Hg Sn O Hg O O O O O O O O Sn", "tags": "11001100000011010001100001110101101101101100000100001011100001010101011112222112122221212122212121222122211211112112121221211112221211111111221211111111111111111111", "positions_angstrom": [[8.575, 4.054, 11.667], [3.222, 5.36, 10.396], [2.245, 6.961, 5.852], [9.739, 0.756, 5.065], [9.661, 1.553, 9.561], [7.652, 10.248, 9.362], [4.377, 3.445, 6.633], [8.325, 4.834, 6.414], [2.793, 5.748, 6.78], [3.972, 4.904, 6.001], [1.731, 2.239, 8.704], [9.006, 8.667, 5.393], [3.902, 8.358, 16.813], [3.96, 6.986, 17.9], [6.05, 4.673, 8.642], [8.454, 0.771, 10.328], [5.438, 9.182, 6.47], [8.047, 7.608, 6.19], [8.058, 1.578, 6.836], [4.174, 3.17, 14.902], [4.09, 7.859, 10.324], [2.16, 9.079, 7.603], [0.265, 2.458, 6.642], [9.608, 6.411, 8.425], [4.755, 3.789, 8.194], [6.791, 3.954, 9.852], [10.454, 5.535, 12.387], [1.366, 10.064, 11.166], [3.973, 8.956, 5.794], [7.826, 5.117, 14.348], [6.451, 1.424, 6.714], [7.394, 1.786, 11.0], [5.154, 8.988, 15.988], [10.213, 9.863, 7.272], [9.905, 4.789, 11.074], [0.413, 3.684, 10.465], [1.187, 9.284, 5.195], [5.597, 6.101, 9.234], [7.511, 6.06, 16.09], [9.506, 5.06, 7.526], [9.508, 5.914, 9.955], [9.46, 9.375, 12.674], [5.422, 9.258, 8.113], [1.712, 4.614, 7.252], [3.032, 2.526, 6.52], [6.487, 8.022, 6.063], [5.645, 2.652, 6.002], [4.036, 6.468, 9.523], [9.346, 2.083, 5.976], [3.34, 6.514, 8.093], [2.411, 8.58, 6.067], [6.914, 4.845, 7.261], [5.089, 5.77, 13.835], [8.411, 7.38, 7.799], [0.763, 9.461, 9.762], [8.954, 10.443, 11.595], [0.64, 2.17, 9.937], [0.404, 7.352, 8.196], [8.251, 6.157, 5.477], [1.647, 2.975, 7.274], [6.047, 0.08, 5.91], [4.353, 9.13, 11.278], [5.942, 1.275, 8.247], [7.161, 3.351, 11.298], [10.173, 9.781, 5.651], [6.049, 10.38, 9.096], [8.738, 3.546, 5.492], [5.277, 10.226, 10.505], [0.667, 8.96, 8.216], [6.094, 3.529, 12.489], [1.23, 1.184, 11.073], [5.009, 8.659, 12.698], [0.426, 4.265, 18.394], [2.184, 4.476, 22.402], [9.181, 4.47, 22.408], [0.432, 0.335, 22.111], [0.437, 7.06, 23.504], [9.17, 5.423, 18.468], [5.763, 1.702, 20.16], [7.435, 5.586, 22.124], [9.255, 6.438, 13.653], [7.435, 0.336, 22.118], [5.686, 5.916, 23.935], [0.416, 3.057, 21.92], [3.933, 1.807, 23.503], [0.876, 3.403, 14.509], [2.182, 0.667, 23.921], [7.363, 6.606, 17.725], [5.681, 3.104, 23.888], [1.917, 1.668, 16.774], [2.192, 8.36, 23.867], [3.951, 8.309, 21.915], [0.428, 1.808, 23.503], [0.178, 7.22, 14.726], [3.942, 7.062, 23.503], [9.187, 4.263, 20.302], [9.188, 8.357, 23.881], [0.685, 6.927, 17.954], [2.188, 5.92, 23.927], [2.176, 3.107, 23.87], [5.687, 9.722, 22.399], [0.444, 8.326, 19.703], [9.184, 0.662, 23.928], [3.937, 0.336, 22.109], [5.692, 8.358, 23.878], [7.52, 2.756, 19.815], [3.998, 2.799, 19.78], [5.687, 4.471, 22.411], [2.043, 1.702, 19.612], [5.75, 5.383, 18.447], [4.173, 1.374, 18.263], [5.325, 7.728, 14.422], [5.679, 0.662, 23.926], [5.778, 6.922, 19.821], [2.098, 5.173, 16.482], [7.431, 1.808, 23.51], [5.644, 4.216, 20.209], [9.183, 9.721, 22.401], [7.155, 9.288, 18.227], [9.19, 5.914, 23.932], [3.941, 3.058, 21.922], [7.485, 4.214, 18.426], [3.939, 5.584, 22.118], [2.337, 0.279, 18.129], [9.186, 9.368, 20.318], [9.178, 6.984, 19.702], [2.241, 6.915, 19.966], [9.175, 3.105, 23.886], [7.429, 3.055, 21.925], [2.185, 9.726, 22.395], [5.61, 9.449, 20.329], [0.434, 5.583, 22.118], [3.949, 8.078, 19.842], [0.425, 9.86, 18.32], [0.412, 2.881, 19.897], [2.258, 9.447, 20.138], [2.229, 4.179, 20.286], [7.317, 2.638, 15.234], [1.53, 7.1, 16.061], [4.133, 9.406, 18.228], [0.431, 8.307, 21.918], [7.44, 7.062, 23.51], [2.182, 5.408, 18.614], [7.441, 8.306, 21.92], [9.054, 0.216, 18.011], [9.43, 3.427, 15.1], [9.311, 1.77, 19.812], [2.406, 3.282, 15.727], [7.32, 1.454, 18.093], [7.48, 8.159, 19.826], [9.037, 9.78, 14.187], [4.032, 5.412, 12.183], [5.969, 4.011, 14.478], [7.228, 7.352, 15.095], [7.998, 0.872, 14.627], [3.933, 4.283, 18.32], [6.119, 5.121, 16.266], [0.574, 9.402, 12.422], [2.325, 8.934, 16.771], [9.075, 5.537, 16.397], [8.821, 7.904, 12.452], [2.908, 9.789, 11.5], [3.497, 7.337, 15.391], [5.798, 0.229, 18.68]]}, "structure_after_r2SCAN": {"cell_angstrom": [10.5, 10.5, 29.0], "elements": "O O O O O O Si Si Si O O O Si O Si Si Si Si O O O O O Si O O O Si O O Si O O O Si O O O Si O O Si O O O O O Si Si O Si O O O O O Si O O Si O Si O Si Si Si O O Si O O O O Hf Hf O Hf Hf O O Hf O O O Hf O O O O O O O Hf O Hf O O O O O Hf Hf O O O Hf Hf Hf O Hf O Hf O O O Hf O Hf O O O O O Hf O O O O O Hf O O Hf O Hf O O O Hf O O Hf Hf O Hg Hg O Sn O Sn O Hg Sn O Hg O O O O O O O O Sn", "tags": "11001100000011010001100001110101101101101100000100001011100001010101011112222112122221212122212121222122211211112112121221211112221211111111221211111111111111111111", "positions_angstrom": [[8.678, 3.968, 11.61], [3.289, 5.409, 10.456], [2.245, 6.961, 5.852], [9.739, 0.756, 5.065], [9.675, 1.605, 9.582], [7.7, 10.256, 9.327], [4.377, 3.445, 6.633], [8.325, 4.834, 6.414], [2.793, 5.748, 6.78], [3.972, 4.904, 6.001], [1.731, 2.239, 8.704], [9.006, 8.667, 5.393], [4.405, 8.639, 16.684], [4.445, 7.285, 17.784], [6.05, 4.673, 8.642], [8.477, 0.782, 10.317], [5.438, 9.182, 6.47], [8.047, 7.608, 6.19], [8.058, 1.578, 6.836], [4.455, 3.417, 14.81], [4.124, 7.906, 10.282], [2.16, 9.079, 7.603], [0.265, 2.458, 6.642], [9.608, 6.411, 8.425], [4.755, 3.789, 8.194], [6.832, 3.96, 9.827], [10.506, 5.539, 12.388], [1.433, 10.13, 11.122], [3.973, 8.956, 5.794], [8.131, 5.16, 14.284], [6.451, 1.424, 6.714], [7.391, 1.769, 10.988], [5.665, 9.193, 15.815], [10.213, 9.863, 7.272], [9.952, 4.812, 11.068], [0.494, 3.747, 10.438], [1.187, 9.284, 5.195], [5.609, 6.106, 9.227], [7.887, 6.232, 15.964], [9.506, 5.06, 7.526], [9.515, 5.934, 9.962], [9.586, 9.43, 12.654], [5.422, 9.258, 8.113], [1.712, 4.614, 7.252], [3.032, 2.526, 6.52], [6.487, 8.022, 6.063], [5.645, 2.652, 6.002], [4.056, 6.495, 9.517], [9.346, 2.083, 5.976], [3.34, 6.514, 8.093], [2.411, 8.58, 6.067], [6.914, 4.845, 7.261], [5.443, 5.941, 13.726], [8.411, 7.38, 7.799], [0.787, 9.507, 9.747], [8.986, 10.457, 11.587], [0.659, 2.22, 9.94], [0.404, 7.352, 8.196], [8.251, 6.157, 5.477], [1.647, 2.975, 7.274], [6.047, 0.08, 5.91], [4.41, 9.187, 11.21], [5.942, 1.275, 8.247], [7.232, 3.347, 11.256], [10.173, 9.781, 5.651], [6.093, 10.382, 9.066], [8.738, 3.546, 5.492], [5.334, 10.284, 10.472], [0.667, 8.96, 8.216], [6.205, 3.605, 12.464], [1.26, 1.245, 11.079], [5.139, 8.752, 12.597], [0.953, 4.585, 18.231], [2.742, 4.818, 22.267], [9.739, 4.812, 22.273], [0.99, 0.676, 21.975], [0.995, 7.401, 23.368], [9.708, 5.771, 18.269], [6.31, 2.049, 20.002], [7.993, 5.927, 21.988], [9.575, 6.587, 13.752], [7.993, 0.678, 21.982], [6.244, 6.258, 23.799], [0.974, 3.398, 21.784], [4.491, 2.148, 23.368], [1.146, 3.682, 14.467], [2.74, 1.008, 23.785], [7.811, 6.886, 17.533], [6.238, 3.446, 23.753], [2.321, 1.968, 16.718], [2.75, 8.701, 23.731], [4.509, 8.65, 21.78], [0.986, 2.15, 23.367], [0.672, 7.437, 14.565], [4.5, 7.404, 23.368], [9.751, 4.636, 20.15], [9.746, 8.699, 23.745], [1.152, 7.234, 17.834], [2.746, 6.262, 23.791], [2.733, 3.448, 23.734], [6.245, 10.063, 22.264], [0.959, 8.653, 19.559], [9.742, 1.003, 23.793], [4.494, 0.678, 21.973], [6.25, 8.7, 23.743], [8.071, 3.104, 19.686], [4.519, 3.117, 19.653], [6.244, 4.812, 22.276], [2.593, 2.043, 19.498], [6.254, 5.699, 18.347], [4.703, 1.689, 18.127], [5.711, 7.893, 14.264], [6.236, 1.003, 23.791], [6.312, 7.282, 19.678], [2.561, 5.49, 16.345], [7.989, 2.15, 23.375], [6.189, 4.553, 20.088], [9.741, 10.062, 22.266], [7.696, 9.626, 18.069], [9.748, 6.256, 23.797], [4.499, 3.399, 21.787], [8.031, 4.55, 18.294], [4.497, 5.925, 21.983], [2.879, 0.581, 18.021], [9.725, 9.701, 20.181], [9.654, 7.343, 19.486], [2.766, 7.258, 19.828], [9.732, 3.446, 23.751], [7.987, 3.396, 21.79], [2.743, 10.067, 22.26], [6.173, 9.802, 20.188], [0.991, 5.924, 21.982], [4.475, 8.415, 19.707], [0.96, 10.186, 18.206], [0.951, 3.226, 19.759], [2.815, 9.793, 19.987], [2.754, 4.525, 20.154], [7.578, 2.749, 15.16], [1.983, 7.413, 15.928], [4.695, 9.714, 18.073], [0.989, 8.649, 21.782], [7.997, 7.403, 23.375], [2.712, 5.741, 18.478], [7.999, 8.648, 21.785], [9.613, 0.568, 17.863], [9.684, 3.456, 14.898], [9.852, 2.117, 19.704], [2.707, 3.569, 15.638], [7.879, 1.788, 17.965], [7.994, 8.531, 19.692], [9.207, 9.845, 14.18], [4.248, 5.504, 12.176], [6.269, 4.177, 14.415], [7.649, 7.462, 14.888], [8.169, 0.938, 14.608], [4.443, 4.598, 18.214], [6.489, 5.329, 16.199], [0.683, 9.488, 12.4], [2.838, 9.244, 16.667], [9.514, 5.845, 16.158], [9.015, 7.938, 12.463], [2.978, 9.861, 11.434], [3.944, 7.598, 15.284], [6.346, 0.566, 18.533]]}, "run_times": ["melt and quench of 2 cells with the learned potential PET-MAD, 64 runs (164 atoms): 2,399 to 5,592 s each on 4 vCPUs (AMD EPYC, Intel Xeon).", "r²SCAN relaxation, 123 runs (164 atoms): 128 to 1,615 s each on 16 vCPUs (AMD EPYC, Intel Xeon).", "HSE06 single point, 4 runs (164 atoms): 412 to 1,012 s each on 16 vCPUs (AMD EPYC, Intel Xeon)."]}